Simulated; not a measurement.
{"formula": "C22H14N2", "space_group": "P-1", "property": "orbital make-up of the electronic states", "method": {"name": "r²SCAN+rVV10, with Löwdin's projections of the states", "program": "our DFT code", "known_error": "In our tests on 61 crystals, our DFT code and VASP agreed within 0.05 eV on a centre and 1 point on a share nine times in ten, but another choice of orbitals often changes a share by 10 to 60% of itself, and typically moves a centre by 0.1 eV, or by 0.3 for an early metal's d and 0.7 for a metal's p."}, "notes": ["Our DFT code projects the states on free atoms' orbitals, made orthogonal by Löwdin's method, and our own script averages over energy, so counts and shares are approximate.", "A shell's centre is the mean energy of the middle 80% of its filled states, over all its element's atoms, and its marks are the means around their 10% and 90% points. Its count includes its share of the bonds, so a formally empty shell has one too.", "What a shell has below the lowest energy that is counted, as in the 2s bands of N, O and F, is left out, so its count can be short.", "Energies are from the valence-band top, and states are counted down to −12 eV. A shell may have gaps between its marks, so its centre is a mean and needn't be a level. Weight in a distant band can pull a mark far out, and the centre too.", "The shares of the highest filled and the lowest empty state are means over any states that are degenerate with them. Those within 0.3 eV can differ, since a flatter band nearby can outweigh that state.", "The rest of the states lies in shells that aren't named, such as most elements' outer s, or in no orbital, as between the atoms.", "The remaining notes are on the crystal's structure and ground state.", "In a crystal of molecules, the gap in r²SCAN+rVV10 was typically 35 to 45% narrower than by G₀W₀ in our tests."], "values": {"filled_shells": {"C 2p": {"electrons_per_atom": 2.8, "centre_eV": -4.55, "lower_mark_eV": -9.6, "upper_mark_eV": -1.0}, "H 1s": {"electrons_per_atom": 0.7, "centre_eV": -6.11, "lower_mark_eV": -9.9, "upper_mark_eV": -3.3}, "N 2p": {"electrons_per_atom": 3.6, "centre_eV": -3.53, "lower_mark_eV": -9.4, "upper_mark_eV": -0.8}}, "shares_within_0.3_eV_of_the_valence_band_top_percent": {"C 2p": 98, "N 2p": 1, "the rest": 1}, "shares_within_0.3_eV_of_the_conduction_band_bottom_percent": {"C 2p": 75, "N 2p": 22, "the rest": 3}, "shares_of_the_highest_filled_state_percent": {"C 2p": 96, "N 2p": 3, "the rest": 1}, "shares_of_the_lowest_empty_state_percent": {"C 2p": 76, "N 2p": 20, "the rest": 4}}, "structure": {"cell": {"a": 6.29, "b": 6.945, "c": 9.511, "alpha": 103.15, "beta": 99.68, "gamma": 91.79}, "sites": [["C", "2i", 0.0216, 0.4936, 0.3558], ["C", "2i", 0.0632, 1.0022, 0.3177], ["C", "2i", 0.0942, 0.0625, 0.8068], ["C", "2i", 0.1373, 0.7465, 0.0713], ["C", "2i", 0.1815, 0.5532, 0.6132], ["C", "2i", 0.2, 0.5454, 0.467], ["C", "2i", 0.2695, 0.9318, 0.3176], ["C", "2i", 0.3067, 0.8028, 0.189], ["C", "2i", 0.3643, 0.6137, 0.727], ["C", "2i", 0.4318, 0.9826, 0.4447], ["C", "2i", 0.479, 0.3299, 0.1776], ["H", "2i", 0.0399, 0.4874, 0.2437], ["H", "2i", 0.0271, 0.1038, 0.4138], ["H", "2i", 0.1634, 0.6442, 0.9721], ["H", "2i", 0.2547, 0.0085, 0.8091], ["H", "2i", 0.3555, 0.5808, 0.4413], ["H", "2i", 0.3369, 0.2808, 0.0938], ["H", "2i", 0.4627, 0.743, 0.1831], ["N", "2i", 0.0613, 0.1904, 0.9281]], "relaxed_in": "r²SCAN+rVV10", "starting_structure": "a measured one from the Crystallography Open Database"}, "ground_state": {"method": "r²SCAN+rVV10", "program": "our DFT code", "energy_above_hull_meV_per_atom": 356, "magnetic_order": "none"}, "notes_on_the_results": {"notes": ["The remaining notes are on the crystal's structure and ground state.", "Its volume ends 7% smaller than in the measured structure from which it began. The calculation leaves out thermal and zero-point expansion."]}, "run_times": {"this_property": ["Our DFT code, r²SCAN+rVV10 single point with density of states (38 atoms, 48 k-points, 486-point k-mesh for the density of states): 52 s on 16 vCPUs (AMD EPYC)."]}}